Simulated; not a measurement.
{"formula": "YScO3", "space_group": "P6_3cm", "property": "lattice thermal conductivity", "of": {"temperature_K": 600}, "method": {"name": "the phonons' Boltzmann equation with three-phonon, four-phonon and isotope scattering, and wave-like tunnelling between branches, on forces from r²SCAN", "program": "The DFT code, phono3py 4.13 and FourPhonon 1.3, with our own scripts for the force constants", "known_error": "In our test of r²SCAN near 300 K on 44 crystals that are bonded in three dimensions, it lay typically 13% above single crystals' measured values and 50% above polycrystals', and one in ten was off by a factor of 2."}, "notes": ["The crystal is taken as perfectly ordered, and any mixing of its elements on one kind of site, as in a solid solution, would usually lower the conductivity, and greatly if their masses differ widely.", "The conductivity is a mean over directions, for the perfect lattice as it is at 0 K, whether or not that survives to this temperature.", "The force constants were fitted to the forces in 48 randomly displaced supercells, with Born charges found by perturbation theory with r²SCAN.", "The strongest bonds set the cubic forces' share, which says little of a loosely held atom.", "The carriers' medians are weighted by the heat that each mode carries, and that of the free path needn't be the product of the other two. These medians follow whichever modes still carry the heat, so more scattering can raise them.", "Branches are counted from the lowest at each wavevector.", "The phonons' mesh has 147 wavevectors, and a listed mode's share of the heat is that of all its equivalent wavevectors together. The modes nearest Γ also stand for the longer waves that the mesh misses, so their shares, and those of the lowest frequencies, depend on the mesh.", "Tunnelling between branches is in the conductivity, and is left out of the shares of the heat and of the medians.", "The grains' walls are taken to scatter every phonon. The values by axis within one grain have the bulk crystal's tunnelling.", "An element's sites are numbered in the order in which the structure lists them.", "Wavevectors q are in the reciprocal axes of the conventional cell.", "The remaining notes are on the crystal's structure and ground state.", "The gap in r²SCAN is typically 20 to 30% too narrow, by our tests."], "caution": "The crystal's structure or ground state is in some doubt; see the notes after the results.", "structure": {"cell": {"a": 6.168, "c": 12.178}, "sites": [["Y", "2a", 0, 0, 0], ["Y", "4b", "1/3", "2/3", 0.0382], ["Sc", "6c", 0.3337, 0, 0.2726], ["O", "2a", 0, 0, 0.2979], ["O", "4b", "1/3", "2/3", 0.2532], ["O", "6c", 0.3081, 0, 0.105], ["O", "6c", 0.3588, 0, 0.4392]], "relaxed_in": "r²SCAN", "starting_structure": "a calculated one from the Materials Project"}, "values": {"conductivity_W_per_m_K": 5.8, "conductivity_by_axis_W_per_m_K": {"a": 5.9, "b": 5.9, "c": 5.5}, "isotopically_pure_conductivity_W_per_m_K": 5.8, "conductivity_in_100_nm_grains_W_per_m_K": 4.2, "conductivity_by_axis_within_one_100_nm_grain_W_per_m_K": {"a": 4.4, "b": 4.4, "c": 3.8}, "frequency_below_which_heat_is_carried_in_100_nm_grains_cm-1": {"50%": 92, "90%": 240}, "percent_of_heat_by_the_lowest_three_branches_in_100_nm_grains": 54, "lattice_thermal_diffusivity_mm2_per_s": 2.0, "isochoric_heat_capacity_MJ_per_m3_K": 2.9, "heat_carriers": {"median_free_path_nm": 29, "median_speed_km_per_s": 3.8, "median_lifetime_ps": 6.4, "percent_of_heat_capacity_that_carries_half_the_heat": 0.58}, "frequency_below_which_heat_is_carried_cm-1": {"50%": 68, "90%": 201}, "percent_of_heat_by_frequency_cm-1": {"0 to 50": 23, "50 to 100": 50, "100 to 150": 10, "150 to 200": 8, "200 to 250": 4, "250 to 300": 2, "over 300": 4}, "percent_of_heat_by_branch": {"1": 30, "2": 22, "3": 14, "4": 3, "5": 7, "6": 2, "7 to 90": 22}, "modes_that_carry_the_most_heat": [{"branch": 3, "at": "q = (1/7, 0, 0)", "equivalent_wavevectors": 6, "frequency_cm-1": 65, "speed_km_per_s": 7.0, "lifetime_ps": 11, "percent_of_heat": 8.2}, {"branch": 1, "at": "q = (1/7, 0, 1/3)", "equivalent_wavevectors": 12, "frequency_cm-1": 51, "speed_km_per_s": 4.0, "lifetime_ps": 18, "percent_of_heat": 7.7}, {"branch": 1, "at": "q = (1/7, 0, 0)", "equivalent_wavevectors": 6, "frequency_cm-1": 33, "speed_km_per_s": 3.8, "lifetime_ps": 34, "percent_of_heat": 7.3}, {"branch": 2, "at": "q = (1/7, 0, 0)", "equivalent_wavevectors": 6, "frequency_cm-1": 39, "speed_km_per_s": 4.1, "lifetime_ps": 28, "percent_of_heat": 7.2}, {"branch": 5, "at": "q = (1/7, 0, 1/3)", "equivalent_wavevectors": 12, "frequency_cm-1": 96, "speed_km_per_s": 6.9, "lifetime_ps": 3.8, "percent_of_heat": 5.2}, {"branch": 2, "at": "q = (1/7, 0, 1/3)", "equivalent_wavevectors": 12, "frequency_cm-1": 52, "speed_km_per_s": 4.0, "lifetime_ps": 10, "percent_of_heat": 4.6}, {"branch": 1, "at": "q = (0, 0, 1/3)", "equivalent_wavevectors": 2, "frequency_cm-1": 39, "speed_km_per_s": 4.1, "lifetime_ps": 39, "percent_of_heat": 4.0}, {"branch": 2, "at": "q = (0, 0, 1/3)", "equivalent_wavevectors": 2, "frequency_cm-1": 39, "speed_km_per_s": 4.1, "lifetime_ps": 39, "percent_of_heat": 4.0}], "heat_capacity_weighted_anharmonic_linewidth_percent_of_frequency": 3.8, "cubic_forces_at_classical_thermal_displacements_percent_of_harmonic": 21, "four_phonon_percent_of_heat_carrying_phonons_scattering": 7, "tunnelling_percent_of_conductivity": 16}, "ground_state": {"method": "r²SCAN", "program": "dft", "energy_above_hull_meV_per_atom": 24, "magnetic_order": "none"}, "notes_on_the_results": {"notes": ["The conductivity would be 6% higher without four-phonon scattering, and unchanged in the relaxation-time approximation.", "Our own correction for the longest sound waves, which phono3py's mesh samples poorly, gives 17% of the conductivity.", "Tunnelling isn't calculated again for the mean values without four-phonon scattering, with one isotope of each element and in grains, but is held at 0.92 W/(m K).", "By the fitted force constants, the lowest optical mode at Γ is 92 cm⁻¹, moving the atoms mostly perpendicular to c, with 80% of its kinetic energy on Y (54% on Y2 and 26% on Y1) and 17% on O; and the lowest mode of the waves that double the cell, at A, is 57 cm⁻¹, moving the atoms mostly perpendicular to c, with 54% of its kinetic energy on Y (36% on Y2 and 18% on Y1), 23% on O and 23% on Sc.", "A separate calculation of its harmonic spectrum, by frozen waves, found no imaginary mode at its own wavevectors.", "The remaining notes are on the crystal's structure and ground state.", "Another structure of this formula, one from the Materials Project in space group Pnma, lies 9 meV per atom below the crystal."]}, "run_times": {"this_property": ["Drawing of randomly displaced supercells: 3 s on 4 vCPUs (AMD EPYC).", "r²SCAN single point, 46 runs: from 10 s (120 atoms, 2 k-points) to 49 s (150 atoms, 6 k-points) on 16 vCPUs (AMD EPYC), summing to 14 min.", "r²SCAN single point, 6 runs: from 21 s to 23 s (both of those: 90 atoms, 2 k-points) on 4 vCPUs (AMD EPYC), summing to 2.2 min.", "r²SCAN DFPT permittivity and Born charges with their ground state (30 atoms, 32 k-points, further k-points of its own for the field's response): 19 s on 16 vCPUs (AMD EPYC).", "phono3py and FourPhonon, phonon Boltzmann transport with three-phonon scattering and randomly sampled four-phonon processes, after a fit of force constants to given forces (30 atoms, 147 three-phonon q-points): 6.2 min on 16 vCPUs (AMD EPYC).", "Together these used 5.6 vCPU-hours."]}}